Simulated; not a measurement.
{"formula": "La2Ti2O7", "space_group": "P2_1", "property": "relaxed structure and ground state", "method": {"name": "AM05", "program": "VASP 6.6.1", "in_general": "The crystal is relaxed with density functional theory in VASP, a plane-wave PAW code, using AM05, a GGA functional, with spin. DFT starts from a learned potential's guess (PET-MAD or PET-OMat) where that lies near the starting structure, and from the starting structure too where the guess goes far. A few collinear magnetic orders are tried wherever a moment survives, and the relaxation keeps the starting symmetry unless such an order lowers it. All this is at 0 K, for perfectly ordered crystals, without zero-point energy, spin–orbit coupling, a Hubbard U or long-range dispersion forces. VASP gives the energies, forces and stresses, and our own optimiser moves the atoms and the cell, with the stress corrected for the finite cutoff."}, "structure": {"cell": {"a": 7.732, "b": 5.526, "c": 13.061, "beta": 98.55}, "sites": [["La", "2a", 0.1473, 0, 0.0786], ["La", "2a", 0.2273, 0.5933, 0.4042], ["La", "2a", 0.2795, 0.1004, 0.6157], ["La", "2a", 0.3503, 0.5492, 0.8871], ["Ti", "2a", 0.0316, 0.5871, 0.6188], ["Ti", "2a", 0.0755, 0.0582, 0.8214], ["Ti", "2a", 0.4176, 0.5525, 0.1746], ["Ti", "2a", 0.4728, 0.0887, 0.3794], ["O", "2a", 0.0353, 0.3328, 0.518], ["O", "2a", 0.0285, 0.901, 0.685], ["O", "2a", 0.0849, 0.796, 0.9071], ["O", "2a", 0.1071, 0.3895, 0.7262], ["O", "2a", 0.1232, 0.278, 0.9298], ["O", "2a", 0.174, 0.6408, 0.1955], ["O", "2a", 0.2232, 0.0511, 0.3924], ["O", "2a", 0.273, 0.6677, 0.5921], ["O", "2a", 0.3275, 0.0202, 0.8078], ["O", "2a", 0.3825, 0.2771, 0.1055], ["O", "2a", 0.4046, 0.7659, 0.0608], ["O", "2a", 0.4374, 0.4056, 0.3166], ["O", "2a", 0.4743, 0.3323, 0.52], ["O", "2a", 0.4939, 0.8956, 0.2708]], "relaxed_in": "AM05", "starting_structure": "a measured one from the Crystallography Open Database", "before_relaxation": {"space_group": "P2_1", "cell": {"a": 7.8, "b": 5.546, "c": 13.011, "beta": 98.6}, "sites": [["La", "2a", 0.1475, 0, 0.0836], ["La", "2a", 0.2259, 0.587, 0.4007], ["La", "2a", 0.2789, 0.0913, 0.6138], ["La", "2a", 0.3502, 0.5387, 0.8909], ["Ti", "2a", 0.032, 0.5783, 0.6191], ["Ti", "2a", 0.078, 0.0467, 0.8228], ["Ti", "2a", 0.4167, 0.5438, 0.1737], ["Ti", "2a", 0.4729, 0.0815, 0.38], ["O", "2a", 0.03, 0.3173, 0.516], ["O", "2a", 0.033, 0.8813, 0.687], ["O", "2a", 0.089, 0.7873, 0.909], ["O", "2a", 0.098, 0.3723, 0.726], ["O", "2a", 0.121, 0.2633, 0.932], ["O", "2a", 0.175, 0.6203, 0.2], ["O", "2a", 0.224, 0.0423, 0.391], ["O", "2a", 0.275, 0.6433, 0.59], ["O", "2a", 0.327, 0.0183, 0.812], ["O", "2a", 0.387, 0.2723, 0.102], ["O", "2a", 0.401, 0.7523, 0.06], ["O", "2a", 0.441, 0.3863, 0.311], ["O", "2a", 0.479, 0.3153, 0.52], ["O", "2a", 0.483, 0.8783, 0.271]]}}, "values": {"volume_Å3_per_atom": 12.54, "density_g_per_cm3": 5.84, "band_gap_eV": 2.9, "least_direct_gap_eV": 2.92, "magnetic_order": "none"}, "measured": ["Measured at an unlisted temperature: a = 7.800 Å, b = 5.546 Å, c = 13.011 Å and β = 98.60° (Gasperin, Acta Crystallographica B, 1975; COD 1001022). The relaxed volume is 0.8% smaller. In the measured cell, the relaxed fractional coordinates put every atom within 0.10 Å of its measured place."], "notes_on_the_results": {"notes": ["Relaxed La₂Ti₂O₇: space group P2_1, 44 atoms in the primitive cell, 12.54 Å³ per atom, 5.84 g/cm³", "Neighbours: La1 has 7 O at 2.36 to 2.49 Å. La2 has 10 O at 2.36 to 3.00 Å [2 more O at 3.31 to 3.34 Å]. La3 has 9 O at 2.41 to 2.90 Å [3 more O at 3.15 to 3.16 Å]. La4 has 8 O at 2.41 to 2.80 Å [1 more O at 3.10 Å]. Ti1, Ti2, Ti3 and Ti4 have 6 O (5 at 1.77 to 2.01 and 1 at 2.24 to 2.30 Å) [TiO₆ octahedron, uneven bonds, angles 78 to 103°]. O1 and O13 have 2 Ti (1 at 1.93 to 1.94 and 1 at 2.24 to 2.28 Å) and 3 La at 2.46 to 2.74 Å. O2, O6, O8 and O12 have 2 Ti at 1.94 to 2.01 Å (138 to 149° apart) and 2 La at 2.36 to 2.71 Å. O3, O5 and O11 have 1 Ti at 1.83 to 1.89 Å and 3 La at 2.41 to 2.54 Å. O4 and O14 have 2 Ti (1 at 1.80 and 1 at 2.25 to 2.30 Å) (151° apart) and 2 La at 2.64 to 2.75 Å. O7 has 2 Ti at 1.96 and 1.97 Å (165° apart) and 3 La (1 at 2.53, 1 at 2.90 and 1 at 3.00 Å). O9 has 2 Ti at 1.96 and 1.99 Å (164° apart) and 2 La at 2.52 and 2.80 Å. O10 has 1 Ti at 1.77 Å and 2 La at 2.36 and 2.41 Å. The shortest La–Ti distance is 3.30 Å, Ti–Ti 3.68 Å and La–La 3.85 Å.", "Elemental O couldn't be calculated in AM05, so there is no formation energy.", "Magnetism: no moments survive from a start with parallel spins.", "Band gap (AM05): 2.90 eV, indirect, from a point near k = (0, 0.18, 0) to Γ. At their nearest, the two edges' k-points lie 0.21 Å⁻¹ apart. The least direct gap is 2.92 eV, at Γ. Here k is in the reciprocal axes of the conventional cell."]}, "run_times": {"this_calculation": ["The learned potential PET-MAD, first guess at the structure, which DFT may not use (44 atoms): 22 s on 4 vCPUs (AMD EPYC).", "VASP, AM05 single point, 2 runs (44 atoms): 11 min (12 k-points, spin-polarised, light settings) and 43 min (48 k-points) on 32 vCPUs.", "The learned potential PET-OMat, finite-difference Hessian to precondition DFT's relaxation (44 atoms): 40 s on 4 vCPUs (AMD EPYC).", "VASP, AM05 relaxation (44 atoms, 12 k-points, 5 steps): 33 min on 32 vCPUs (Intel Xeon).", "VASP, AM05 single point with band energies (44 atoms, 18 k-points, bands at 87 k-points): 85 min on 32 vCPUs (AMD EPYC).", "Together these used 92 vCPU-hours."]}}